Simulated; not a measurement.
{"formula": "TiMnGe", "space_group": "Pnma", "property": "relaxed structure and formation energy", "method": {"name": "r²SCAN", "program": "dft", "known_error": "On magnetic metals in our tests, it missed measured formation enthalpies by 0.08 eV per atom and volumes by 2% on average. Its competing phases and elements may have used any of our builds. Put on one zero, their energies agreed within 0.13 meV per atom in nine of ten, but about one magnetic run in fifty ended in another state."}, "notes": ["A learned potential took the relaxation's first steps, and DFT finished it. No distortion of lower symmetry was looked for, except any that an order of spins or orbitals brings, so the crystal may be unstable against one.", "The hull is built from a list of measured and predicted phases of these elements, in the same method. Most of those were relaxed by a learned potential and then loosely by DFT, which in a few left the potential's cell as it was.", "In our tests the cohesive energies of 22 transition metals missed by 0.4 eV per atom on average, and a compound carries its elements' errors in proportion.", "The formation energy is relative to ω-Ti (lower in r²SCAN than its usual form), antiferromagnetic δ-Mn (lower in r²SCAN than its usual form) and diamond Ge.", "r²SCAN can give a metal moments that are too large, or that the real one lacks, and can choose the wrong order.", "r²SCAN's large moments on Mn made several metals' volumes over 5% too large in our tests."], "caution": "Some of these results are doubtful; see the notes after them.", "structure": {"cell": {"a": 6.311, "b": 3.754, "c": 7.657}, "sites": [["Ti", "4c", 0.0349, 0.25, 0.1787], ["Mn", "4c", 0.1439, 0.25, 0.5597], ["Ge", "4c", 0.2546, 0.25, 0.8689]], "relaxed_in": "r²SCAN", "before_relaxation": {"source": "a calculated one from the Open Quantum Materials Database", "space_group": "Pnma", "cell": {"a": 6.444, "b": 3.496, "c": 7.672}, "sites": [["Ti", "4c", 0.0434, 0.25, 0.1785], ["Mn", "4c", 0.1338, 0.25, 0.5675], ["Ge", "4c", 0.2535, 0.25, 0.8728]]}}, "values": {"formation_energy_eV_per_atom": -0.551, "energy_above_hull_meV_per_atom": 30, "cohesive_energy_eV_per_atom": 4.48, "band_gap_eV": 0.0, "states_at_fermi_level_per_eV_per_atom": 0.22, "unenhanced_sommerfeld_coefficient_mJ_per_K2_per_mol_of_atoms": 0.52, "density_g_per_cm3": 6.42, "volume_Å3_per_atom": 15.12, "magnetic_order": "antiferromagnetic", "kind_of_order_is_decided_in_this_method": true, "net_moment_μB_per_formula_unit": 0.0, "dimensions_of_bonding": 3, "is_polar": false, "nearest_neighbours_Å": {"Mn–Ge": 2.46, "Ti–Ge": 2.64}, "neighbours": {"Ti": "5 Ge (2 at 2.64, 2 at 2.72 and 1 at 2.75 Å), 6 Mn at 2.91 to 3.07 Å and 4 Ti (2 at 3.34 and 2 at 3.35 Å)", "Mn": "4 Ge (2 at 2.46, 1 at 2.47 and 1 at 2.52 Å), 2 Mn at 2.77 Å and 6 Ti at 2.91 to 3.07 Å [distorted cuboctahedron]", "Ge": "4 Mn (2 at 2.46, 1 at 2.47 and 1 at 2.52 Å) and 5 Ti (2 at 2.64, 2 at 2.72 and 1 at 2.75 Å)"}, "shortest_distances_of_other_pairs_Å": {"Ge–Ge": 3.64}, "lowest_mixture_of_other_formulas": [{"formula": "Ti5Ge4", "space_group": "Pnma", "share_of_atoms": 0.45, "formation_energy_eV_per_atom": -0.737, "structure_is_from": "the Materials Project"}, {"formula": "Mn4Ge", "space_group": "I4/m", "share_of_atoms": 0.417, "formation_energy_eV_per_atom": -0.132, "structure_is_from": "our own calculations"}, {"formula": "Ti5Ge3", "space_group": "P6_3/mcm", "share_of_atoms": 0.133, "formation_energy_eV_per_atom": -0.75, "structure_is_from": "the Materials Project"}], "energy_above_that_mixture_meV_per_atom": -65}, "notes_on_the_results": {"notes": ["The states at the Fermi level are averaged over about 0.1 eV. Its bands overlap so little that this average may be what gives it most of them, so they and the Sommerfeld coefficient are only rough.", "The crystal lies 30 meV per atom above another structure of this formula, one from the Materials Project in space group P-62m. That structure has a formation energy of −0.582 eV per atom and 15.3 Å³ per atom, and is listed with 18 atoms in its primitive cell. On its own mesh of k-points, that structure's gap is zero in r²SCAN.", "The relaxed crystal is itself among the listed phases, one built by analogy with a form of TiNiGe.", "Against the structure on which the magnetic orders were first compared, the lowest one's relaxation strains the crystal by up to 2.7% and shifts atoms by up to 0.07 Å.", "It has no gap, as the valence and conduction bands overlap, by at least 0.18 eV."]}, "run_times": {"relaxation_and_ground_state": ["The learned potential PET-OMat, first guess at the structure, which DFT may not use (12 atoms): 7 s on 4 vCPUs (AMD EPYC).", "r²SCAN single point, 4 runs (12 atoms, spin-polarised): from 43 s (60 k-points) to 96 s (168 k-points, light settings) on 4 vCPUs (Intel Xeon), summing to 4.8 min.", "r²SCAN relaxation, 2 runs (12 atoms, spin-polarised): 26 s (240 k-points, 6 steps) and 37 s (216 k-points, 5 steps) on 16 vCPUs (Intel Xeon).", "r²SCAN single point, 9 runs (12 atoms, spin-polarised, light settings): from 29 s to 56 s (both of those: 168 k-points) on 4 vCPUs (Intel Xeon), summing to 5.9 min.", "r²SCAN single point, 13 runs (spin-polarised): from 10 s (12 atoms, 168 k-points, light settings) to 38 s (24 atoms, 96 k-points, light settings) on 16 vCPUs, summing to 4.4 min.", "r²SCAN single point with band energies, 3 runs (12 atoms, 480 k-points, spin-polarised): from 19 s (bands at 18 k-points) to 2.4 min (bands at 697 k-points) on 16 vCPUs, summing to 3.8 min.", "Together these used 3.2 vCPU-hours."]}}